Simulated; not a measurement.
{"formula": "Na2BaTiO4", "space_group": "I-42m", "property": "electric field gradients and quadrupole couplings", "method": {"name": "r²SCAN", "program": "dft", "known_error": "In our tests on 74 crystals, 83 quadrupole couplings of various elements lay typically 10% from the measured ones, and within 25% four times in five, though small ones can be far off."}, "notes": ["The gradients are for atoms at rest. Vzz is the tensor's principal value of largest size. A coupling is the size of eQVzz/h, for the isotope's tabulated quadrupole moment Q (Stone, IAEA, INDC(NDS)-0833, 2021).", "The remaining notes are on the crystal's structure and ground state.", "In a wide-gap oxide of Ti, V, Nb, Ta, Mo or W, the gap in r²SCAN is typically 0 to 15% below the measured edge of absorption, by our tests."], "structure": {"cell": {"a": 5.813, "c": 7.174}, "sites": [["Na", "4d", 0, 0.5, 0.25], ["Ba", "2a", 0, 0, 0], ["Ti", "2b", 0, 0, 0.5], ["O", "8i", 0.1833, 0.1833, 0.3559]], "relaxed_in": "r²SCAN", "starting_structure": "a calculated one from the Alexandria database"}, "values": {"sites": {"Na": {"Vzz_1e21_V_per_m2": 2.59, "asymmetry": 0.0, "Vzz_axis": "along c", "isotope": "23Na", "quadrupole_coupling_size_MHz": 6.51, "highest_NQR_line_MHz": 3.25}, "Ba": {"Vzz_1e21_V_per_m2": -4.94, "asymmetry": 0.0, "isotope": "137Ba", "quadrupole_coupling_size_MHz": 28.2, "highest_NQR_line_MHz": 14.1}, "Ti": {"Vzz_1e21_V_per_m2": 0.87, "asymmetry": 0.0, "isotope": "49Ti", "quadrupole_coupling_size_MHz": 5.18, "highest_NQR_line_MHz": 1.11}, "O": {"Vzz_1e21_V_per_m2": 1.05, "asymmetry": 0.15, "isotope": "17O", "quadrupole_coupling_size_MHz": 0.651, "highest_NQR_line_MHz": 0.194}}}, "ground_state": {"method": "r²SCAN", "program": "dft", "energy_above_hull_meV_per_atom": 7, "magnetic_order": "none"}, "run_times": {"this_property": ["r²SCAN single point with electric field gradients (8 atoms, 7×7×7 k-mesh): 5 s on 4 vCPUs (AMD EPYC)."]}}